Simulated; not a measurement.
{"property": "the formation energy and dipole of a step, from a vicinal face", "crystal": "NiAl, in the B2 structure", "terrace": "Al-ended (100)", "step": "the step along [010]", "vicinal_face": "(301)", "PBEsol_sizes_ang": {"terraces' width": 8.59, "step's period": 2.86, "step's height": 2.86}, "series": ["The step along [010] on Al-ended NiAl(100), by the terraces' width", "The step along [010] between Al-ended (100) terraces, on the (301) faces of B2 crystals, by the crystal"], "method": "Plane-wave PAW DFT in VASP 6.6.1, in r²SCAN+rVV10, PBEsol, RPBE and LDA, with the datasets Al and Ni (made for PBE), a cutoff of 400 eV and 0.3 eV of first-order Methfessel–Paxton smearing, from which the energies are extrapolated to none. In rVV10, b is 11.95. PBEsol relaxed the atoms, keeping their symmetry, until no force passed 0.010 eV/Å, with rough real-space projectors and 30 k-points in the whole zone. Each method's energy is a single point on that structure, stretched to the method's own bulk lattice, on 156 k-points in PBEsol and as dense a mesh in the others. Each slab's energy includes a small correction for the truncation of its Ewald sum. The runs have no spin. There is no spin–orbit, zero-point or thermal term. No reconstruction was tried, though some real faces and edges have one.", "definitions": "A vicinal face is a regular staircase of terraces and steps, each one layer high. The step's energy is the face's energy less that of its terraces, for each period or length of step, so it includes the steps' interaction at this spacing. The terraces' part is read from a straight line through the energies of relaxed flat slabs of 3 to 9 layers, whose single points have 1600 k-points, at as many Ni atoms for the area projected on the terrace. That fit, and the mean that gives the terrace's work function, weight the thicker slabs more. The edge can end at different rows of atoms, and 2 such endings are given, from the lowest in PBEsol up. Each is the one that lacks fewest neighbours for its composition, of those in which each of the layer's planes ends in a whole row. Compositions that are off by 1.5 atoms or more in each period weren't tried, nor edges with a singly bonded atom. No edge with partly filled rows or swapped atoms was tried. An edge with more or less Al has an energy that depends on the chemical potentials. It's given midway between the limits that the pure elements set at 0 K, and at each limit, though other compounds may narrow that range. This terrace's planes have each element in turn, and a layer is one of each. Its surface energy is given at the midway potentials too, where its other ending may be the lower. The dipole is the fall in the work function from the flat terrace's, times the face's area for each period of step and the vacuum's permittivity, and is positive with its positive end outward. Each slab was cut from the bulk crystal with a centre of inversion, so that its two faces are alike, and no atom is held. Lengths are in Å, and atoms are listed from the outermost in. Neighbours are those within 2.98 Å as cut. An atom's move and the mean change in its distances to them are from the slab as cut. Its d centre is the mean energy of its filled d states, relative to the Fermi level.", "known_errors": "This method missed our check against 13 measured step energies, some of which are free energies at high temperature. r²SCAN+rVV10's median error was 17% (PBEsol 11%, LDA 14%, RPBE 41%), within our mark of 20%, but only 61% of clearly different pairs came in the right order, where we asked for 80%. Its eight values on Cu, Ag, Pt and Pb were all within 20%, and two on TiN(100) within 31%. On Nb(110) it was five times the measured value, whose surface probably held oxygen. Its dipoles were 28% under the measured one on Cu(111), and 76% under on Pt(111). In PBEsol tests, steps' energies on Cu(111), Cu(100), Ru(0001), Mo(110) and Ir(111) stayed within ±1.5% in slabs 16 to 24 Å thick. Al's were up to 17% higher at 18 Å than at 24 Å with a denser k-mesh and wider smearing, and their dipoles were up to 3.5 times as large, or of the other sign. From 24 to 36 Å, four of Al's then stayed within ±3%, though their dipoles still moved by 10 to 28%. One on Ir(110) varied by ±9% from 18 to 30 Å, one on Pb(100) by ±10% from 18 to 24 Å, and one on Pb(111) by ±13% from 18 to 36 Å. On wide terraces of Cu and Ag, a k-mesh 1.7 times as dense each way moved them by 1 to 3%. Relaxing in each method moved those on Cu, Ru, Mo and TiN(100) by at most 0.5%. None of 13 steps found a lower structure when shaken in a cell twice as long.", "endings": [{"ending": "the first, in which the atom with fewest neighbours is Al, with 8, and each period has 0.5 fewer Al atoms than the crystal and its terraces would have", "step_energy_meV_per_period": {"r²SCAN+rVV10": 71, "PBEsol": 43, "RPBE": -67, "LDA": 59}, "step_energy_meV_per_ang": {"r²SCAN+rVV10": 24.8, "PBEsol": 15.0, "RPBE": -23.0, "LDA": 20.6}, "agreement": "The methods disagree on its sign.", "step_energy_at_the_Ni-rich_limit_meV_per_period": {"r²SCAN+rVV10": -274, "PBEsol": -297, "RPBE": -389, "LDA": -296}, "step_energy_at_the_Al-rich_limit_meV_per_period": {"r²SCAN+rVV10": 415, "PBEsol": 383, "RPBE": 255, "LDA": 413}, "changes_in_PBEsol's_energy_per_period_in_numerical_checks": {"a slab about 13 Å thick in place of 18": "-6 meV (14%)", "a k-mesh about 1.25 times as coarse each way": "-1 meV (2%)", "the two flat slabs of the nearest thicknesses in place of the line through all": "+0 meV (0%)"}, "trial_with_spin": "In r²SCAN+rVV10, on the relaxation's k-mesh and begun with 1 μB on each transition-metal atom, the thinner slab kept no moment over 0.05 μB.", "vicinal_face's_surface_energy_J_per_m2": {"r²SCAN+rVV10": 2.286, "PBEsol": 2.091, "RPBE": 1.754, "LDA": 2.149}, "vicinal_face's_work_function_eV": {"r²SCAN+rVV10": 4.33, "PBEsol": 4.27, "RPBE": 4.13, "LDA": 4.4}, "step_dipole_debye_per_period": {"r²SCAN+rVV10": -0.181, "PBEsol": -0.161, "RPBE": -0.161, "LDA": -0.165}, "change_in_PBEsol's_dipole_on_the_thinner_slab": "+0.003 debye (2%)", "in_PBEsol": {"missing_neighbours_per_period_beyond_the_terraces'": 2.0, "fall_in_the_step's_energy_by_relaxation_meV_per_period": 88, "slab": {"face": "(301)", "atoms": {"Al": 20, "Ni": 18}, "thickness_in_the_terrace's_layers": 6.0, "cell_ang": [[2.863, 0.0, 0.0], [0.0, 9.053, 0.0], [0.0, 0.0, 29.2]], "upper_face's_atoms_that_lack_neighbours": ["Al at 1.43 3.28 23.13; 8 neighbours; moved by +0.00 +0.11 -0.07; bonds -1.2%", "Al at 1.43 0.51 22.29; 9 neighbours; moved by +0.00 +0.06 -0.01; bonds -0.8%", "Ni at 0.00 4.91 22.16; 10 neighbours; moved by +0.00 -0.07 -0.13; bonds -2.5%; d centre -2.13 eV", "Al at 1.43 6.76 21.51; 11 neighbours; moved by +0.00 -0.03 +0.12; bonds +0.6%", "Ni at 0.00 2.25 21.40; 13 neighbours; moved by +0.00 -0.01 +0.01; bonds -0.4%; d centre -2.42 eV", "Ni at 0.00 8.58 20.60; 13 neighbours; moved by +0.00 -0.02 +0.12; bonds +0.5%; d centre -2.37 eV"]}}}, {"ending": "the second, in which the atom with fewest neighbours is Al, with 6, and each period has 0.5 more Al atoms than the crystal and its terraces would have", "step_energy_meV_per_period": {"r²SCAN+rVV10": 635, "PBEsol": 603, "RPBE": 501, "LDA": 615}, "step_energy_meV_per_ang": {"r²SCAN+rVV10": 222.3, "PBEsol": 210.6, "RPBE": 171.7, "LDA": 216.7}, "agreement": "The methods agree on its sign, and their range is 23% of their mean.", "step_energy_at_the_Ni-rich_limit_meV_per_period": {"r²SCAN+rVV10": 980, "PBEsol": 943, "RPBE": 823, "LDA": 970}, "step_energy_at_the_Al-rich_limit_meV_per_period": {"r²SCAN+rVV10": 291, "PBEsol": 263, "RPBE": 178, "LDA": 260}, "changes_in_PBEsol's_energy_per_period_in_numerical_checks": {"a slab about 13 Å thick in place of 18": "-26 meV (4%)", "a k-mesh about 1.25 times as coarse each way": "-2 meV (0%)", "the two flat slabs of the nearest thicknesses in place of the line through all": "-1 meV (0%)"}, "trial_with_spin": "In r²SCAN+rVV10, on the relaxation's k-mesh and begun with 1 μB on each transition-metal atom, the thinner slab kept no moment over 0.05 μB.", "vicinal_face's_surface_energy_J_per_m2": {"r²SCAN+rVV10": 2.637, "PBEsol": 2.437, "RPBE": 2.092, "LDA": 2.5}, "vicinal_face's_work_function_eV": {"r²SCAN+rVV10": 4.29, "PBEsol": 4.21, "RPBE": 4.11, "LDA": 4.33}, "step_dipole_debye_per_period": {"r²SCAN+rVV10": -0.152, "PBEsol": -0.12, "RPBE": -0.147, "LDA": -0.114}, "change_in_PBEsol's_dipole_on_the_thinner_slab": "-0.018 debye (15%)", "in_PBEsol": {"missing_neighbours_per_period_beyond_the_terraces'": 6.0, "fall_in_the_step's_energy_by_relaxation_meV_per_period": 106, "slab": {"face": "(301)", "atoms": {"Al": 21, "Ni": 17}, "thickness_in_the_terrace's_layers": 5.7, "cell_ang": [[2.863, 0.0, 0.0], [0.0, 9.053, 0.0], [0.0, 0.0, 30.1]], "upper_face's_atoms_that_lack_neighbours": ["Al at 1.43 5.31 23.85; 6 neighbours; moved by +0.00 +0.78 -0.25; bonds +3.2%", "Al at 1.43 1.92 23.20; 9 neighbours; moved by +0.00 +0.11 +0.00; bonds +2.1%", "Ni at 0.00 3.72 22.43; 12 neighbours; moved by +0.00 +0.10 +0.13; bonds +2.1%; d centre -2.23 eV", "Al at 1.43 7.91 22.41; 9 neighbours; moved by +0.00 -0.23 +0.12; bonds +2.0%", "Ni at 0.00 0.75 21.62; 13 neighbours; moved by +0.00 -0.16 +0.23; bonds +2.2%; d centre -2.27 eV", "Al at 1.43 5.39 21.25; 12 neighbours; moved by +0.00 -0.04 -0.14; bonds -1.6%", "Ni at 0.00 7.23 20.43; 13 neighbours; moved by +0.00 -0.01 -0.05; bonds -0.1%; d centre -2.28 eV"]}}}], "terrace's_surface_energy_J_per_m2": {"r²SCAN+rVV10": 2.364, "PBEsol": 2.176, "RPBE": 1.891, "LDA": 2.227}, "terrace's_work_function_eV": {"r²SCAN+rVV10": 4.06, "PBEsol": 4.04, "RPBE": 3.91, "LDA": 4.16}, "crystal's_formation_energy_eV_per_formula_unit": {"r²SCAN+rVV10": -1.38, "PBEsol": -1.36, "RPBE": -1.29, "LDA": -1.42}, "bulk_lattices_ang": {"r²SCAN+rVV10": {"a": 2.857}, "PBEsol": {"a": 2.863}, "RPBE": {"a": 2.916}, "LDA": {"a": 2.837}}, "doubts": ["Some of these results are doubtful; see the notes after them."], "notes_on_the_results": {"doubts": ["Of the first ending: A numerical check moves PBEsol's 43 meV by 6 meV, so the values may be off by about as much.", "Of the second ending: A distance between neighbours changes by 21% as the (301) slab relaxes, so its energy may include a rearrangement that the flat slabs can't make.", "The energy is negative in RPBE, by which the unreconstructed terrace may be unstable against forming steps."]}, "run_times": ["r²SCAN+rVV10 fit of a bulk lattice, in VASP, 3 runs (1 to 2 atoms): 113 to 470 s each on 16 vCPUs (AMD EPYC).", "PBEsol fit of a bulk lattice, in VASP, 3 runs (1 to 2 atoms): 15 to 123 s each on 16 vCPUs (AMD EPYC).", "RPBE fit of a bulk lattice, in VASP, 3 runs (1 to 2 atoms): 18 to 62 s each on 16 vCPUs (AMD EPYC, Intel Xeon).", "LDA fit of a bulk lattice, in VASP, 3 runs (1 to 2 atoms): 18 to 122 s each on 16 vCPUs (AMD EPYC).", "PBEsol relaxation of a slab, in VASP, 2 runs (38 atoms): 348 to 762 s each on 32 vCPUs (AMD EPYC).", "r²SCAN+rVV10 single point of a slab, in VASP, 2 runs (38 atoms): 1,445 to 1,858 s each on 32 vCPUs (AMD EPYC).", "PBEsol relaxation of a slab, in VASP, 9 runs (7 to 28 atoms): 84 to 4,791 s each on 16 vCPUs (AMD EPYC, Intel Xeon).", "r²SCAN+rVV10 single point of a slab, in VASP, 9 runs (7 to 28 atoms): 355 to 1,929 s each on 16 vCPUs (AMD EPYC, Intel Xeon).", "PBEsol single point of a slab, in VASP, 4 runs (38 atoms): 389 to 528 s each on 32 vCPUs (AMD EPYC, Intel Xeon).", "PBEsol single point of a slab, in VASP, 9 runs (7 to 28 atoms): 94 to 807 s each on 16 vCPUs (AMD EPYC).", "RPBE single point of a slab, in VASP, 2 runs (38 atoms): 681 to 758 s each on 32 vCPUs (AMD EPYC).", "RPBE single point of a slab, in VASP, 7 runs (7 to 19 atoms): 76 to 851 s each on 16 vCPUs (AMD EPYC).", "LDA single point of a slab, in VASP, 2 runs (38 atoms): 676 to 742 s each on 32 vCPUs (AMD EPYC).", "LDA single point of a slab, in VASP, 7 runs (7 to 19 atoms): 82 to 6,481 s each on 16 vCPUs (AMD EPYC)."]}